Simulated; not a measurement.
{"formula": "BaCu2S2", "space_group": "Pnma", "property": "surface energy and band edges", "of": {"face": "(1 0 0)", "termination": "Ba, with S at 0.76 Å beneath it as cut"}, "method": {"name": "r²SCAN on a slab, with HSE06 for the band edges that are marked so", "program": "dft", "known_error": "In our tests on ten faces, ionisation energies were on average 0.4 eV off in HSE06 and 0.8 in r²SCAN, and up to 1.1 and 1.7 too low (MgO), and seven faces' affinities 0.3 and 0.4 eV off on average, and up to 0.9 and 1.2; the surface energy is untested."}, "notes": ["The band edges are the crystal's own, and leave out the face's states in the gap.", "The cut parts a slightly buckled plane of atoms, and a face that ends in the whole plane can have very different values.", "The cut breaks 14.4 Ba–S (3.08 to 3.27 Å) and 4.8 Cu–S (2.41 Å) bonds per nm², for the two new faces together.", "The slab is bare and stoichiometric. A learned potential (PET-OMat) chose its cut and starting positions, from which r²SCAN relaxed it, with its middle held. A reconstruction may have been missed.", "The remaining notes are on the crystal's structure and ground state.", "A real form can lie above another if it is made at high pressure or temperature. DFT can also misrank two forms, as r²SCAN puts rutile above anatase, and hcp Co above bcc.", "r²SCAN puts Cu's and Ag's filled d levels too high, so such a compound's gap is typically 0.6 to 1.1 eV too narrow, and can close."], "caution": "Some of these results are doubtful; see the notes after them.", "values": {"surface_energy_J_per_m2": 0.69, "ionisation_energy_eV": 2.82, "electron_affinity_eV": 1.49, "ionisation_energy_hse06_eV": 3.31, "electron_affinity_hse06_eV": 1.24, "gap_at_face_eV": 1.17, "filled_surface_states_above_valence_top_eV": 0.16, "tensile_surface_stress_averaged_over_directions_N_per_m": -0.9, "outer_atoms_move_out_from_slab_middle_A": {"Ba": -0.54}}, "structure": {"cell": {"a": 9.238, "b": 4.026, "c": 10.356}, "sites": [["Ba", "4c", 0.2394, 0.25, 0.1759], ["Cu", "4c", 0.0567, 0.25, 0.8858], ["Cu", "4c", 0.0828, 0.25, 0.4561], ["S", "4c", 0.3433, 0.25, 0.4586], ["S", "4c", 0.4814, 0.25, 0.8332]], "relaxed_in": "r²SCAN", "starting_structure": "a measured one from the Crystallography Open Database", "slab": {"atoms": 60, "thickness_A": 27.7, "surface_cell": {"a": 4.03, "b": 10.36, "gamma": 90.0}}}, "ground_state": {"method": "r²SCAN", "program": "dft", "energy_above_hull_meV_per_atom": 9, "magnetic_order": "none"}, "notes_on_the_results": {"notes": ["Relaxing moves Cu atoms by up to 1.1 Å, so the values are of a face that has rearranged, and may no longer end as it was cut.", "The surface energy isn't converged with thickness: a thinner slab gives 0.75 J/m².", "The gap at the face isn't converged with thickness: a thinner slab's is at most 0.84 eV.", "The surface stress isn't converged with thickness: a thinner slab gives 0.2 N/m.", "The remaining notes are on the crystal's structure and ground state.", "The crystal lies 9 meV per atom above another structure of this formula, one from our own calculations in space group P2_1/c."]}, "run_times": {"this_property": ["The learned potential PET-OMat, first guess at the structure, which DFT may not use (20 atoms): 8 s on 4 vCPUs (AMD EPYC).", "The learned potential PET-OMat, screening and relaxations of candidate slabs, 3 runs (at most 128 atoms): from 55 s (1 face) to 8.8 min (13 faces) on 16 vCPUs (AMD EPYC), summing to 11 min.", "r²SCAN relaxation in a fixed cell, 2 runs (80 atoms, 4 k-points, cell with vacuum, 5 steps): 5 s each on one H100 GPU.", "r²SCAN relaxation in a fixed cell (20 atoms, 8 k-points, cell with vacuum, 5 steps): 41 s on 4 vCPUs (Intel Xeon 6975P-C).", "r²SCAN single point, 5 runs: from 19 s (20 atoms, 32 k-points) to 4.7 min (80 atoms, 4 k-points, cell with vacuum) on 4 vCPUs (Intel Xeon), summing to 8.3 min.", "r²SCAN relaxation in a fixed cell, 6 runs (cell with vacuum): from 15 s (20 atoms, 8 k-points, 5 steps) to 2.5 min (120 atoms, 4 k-points, 6 steps) on 16 vCPUs (AMD EPYC), summing to 7.2 min.", "r²SCAN single point, 7 runs (cell with vacuum): from 17 s (40 atoms, 15 k-points) to 70 s (120 atoms, 4 k-points) on 16 vCPUs (AMD EPYC), summing to 4.5 min.", "r²SCAN single point, 5 runs: from 16 s (20 atoms, 6 k-points, cell with vacuum) to 47 s (40 atoms, 8 k-points, cell with vacuum) on 4 vCPUs (AMD EPYC), summing to 2.3 min.", "r²SCAN single point with band energies, 4 runs (cell with vacuum): from 38 s (40 atoms, 15 k-points, bands at 21 k-points) to 4.2 min (120 atoms, 4 k-points, bands at 12 k-points) on 16 vCPUs (AMD EPYC), summing to 10 min.", "r²SCAN single point with band energies, 2 runs (20 atoms, bands at 1 k-point): 18 s (20 k-points) and 25 s (63 k-points) on 4 vCPUs (AMD EPYC).", "HSE06 single point with band energies (20 atoms, 63 k-points, bands at 2 k-points): 83 s on 16 vCPUs (AMD EPYC).", "HSE06 single point, 4 runs (cell with vacuum): from 24 s (20 atoms, 6 k-points) to 3.3 min (80 atoms, 2 k-points) on 16 vCPUs (AMD EPYC), summing to 8.4 min.", "Together these used 12 vCPU-hours and 10 s of an H100.", "These runs were for 5 cuts of its faces together."]}}